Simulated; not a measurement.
{"film": "RuSi", "face": "CsCl-type RuSi(110)", "precursor": "Ru(EtCp)2", "co_reactants": ["SiH3Cl"], "abbreviations": {"EtCpH": "1-ethylcyclopentadiene, C7H10", "EtCp": "ethylcyclopentadienyl, C7H9"}, "about": "A calculated cycle of thermal atomic layer deposition (ALD), in growth on one face of the film itself, so it says nothing of nucleation on another material. Its values are calculated, and use a measurement only where they say so. The precursor and the process may never have been tried, and volatility wasn't calculated. * marks an adsorbed species, (g) a gas and (s) a solid. Formulas show which atoms are joined, and no multiple bonds.", "caveat": "In rev-vdW-DF2's tests of this slab with Cl, CO and an adatom, a finer k-mesh than the energies' moved an energy of adsorption by up to 0.03 eV (1.5%), a wider cell (where the site was the same) by 0.02 eV (1.1%), and more held layers by 0.04 eV (2.2%), where the percentages are of those energies' mean size. The film is taken to be this form of the crystal, though it may grow in another, or be amorphous.", "series": ["Thermal ALD on CsCl-type RuSi(110) with SiH3Cl, in which the metal's precursor changes", "Thermal ALD on CsCl-type RuSi(110) from Ru(EtCp)2, in which the co-reactant changes", "Thermal ALD from Ru(EtCp)2 and SiH3Cl, in which the film or its face changes"], "conditions": "Ru(EtCp)2 at 10 Pa for 2 s, then SiH3Cl at 100 Pa for 10 s, each followed by 5 s in vacuum.", "method": {"slab": "The slab was cut from the crystal at rev-vdW-DF2's lattice (a = 2.931 Å), and is 6.3 Å thick, with its lowest 50% of atoms held and Ru and Si outermost. In rev-vdW-DF2 it had the lowest surface energy of 8 endings of 5 low-index faces that aren't polar, each in its smallest cell, at chemical potentials midway between those of the film's equilibria with its two neighbouring solids.", "dft": "Plane-wave PAW DFT in our DFT code. Each adsorbed fragment and each step was calculated alone on a slab about 11 to 14 Å wide. Learned potentials proposed poses and paths, and rev-vdW-DF2 gave the structures and the adsorbates' harmonic vibrations. r²SCAN+rVV10, optB88-vdW and RPBE are single points on those. optB88-vdW is close kin to rev-vdW-DF2, so their agreement shows little. RPBE has no dispersion, and can leave a molecule unbound on those structures, which acts as a false barrier to its landing, so its kinetics means little for bulky precursors.", "network": "The steps were listed by rule: the loss of each ligand, the scissions of small fragments, chosen transfers of H and of ligands, and the ways to volatile products. A step outside that list may be faster. A metal complex or silane that any of our cycles doses is taken only in the pose in which it lands, even where a step makes it on the face. Some have a form that is lower by 0.2 to about 2 eV, so such a step can be far too slow. A larger ligand breaks down only by the one or two routes that a rough search with the learned potential PET-MAD found easiest, and takes H in one order. That choice matters: for one Ru precursor, adding other cycles' carbon fragments cut the growth 7 to 600 times, and the precursor's own deposition thousands of times.", "rates": "Harmonic transition-state theory, on the adsorbates' own modes less a saddle's lowest, with those under 50 cm⁻¹ raised to that, and ideal gases with their full entropy. There's no tunnelling, and equivalent paths count once. Diffusion and a molecule's landing in its adsorbed state are assumed to have no barrier. An atom joins or leaves a solid, with no barrier, as a bare adatom. On a flat face a lone one usually lies well above the solid, so the last ligand may leave more easily at a real step or island. A metal atom can also do so with one of the face's O, as at a kink, and in a further run with one halogen. Either can give etching, which may or may not be real. Where DFT's layers of a compound film's own elements, or of Al or Zn, gather into islands, atoms also pass straight between those and the solids, which can speed etching as well as growth, though a step's values are a lone adatom's. Other atoms first have to leave theirs.", "simulation": "Our own mean-field rate equations, with 15 sites a nm² and nothing fitted to measurements, ran from the clean face for up to 100 cycles. Residues can go on building up for thousands, so even a growth that isn't marked as still changing may later fall, or stop. By-products never return, one with a metal, Si or B but no C or H leaves no faster than its vapour pressure in that functional allows (where it isn't also a reactant, and the calculated solids and 100 Pa of O2 can make it up; RPBE's is often many powers of ten above the others', and can give false etching), and the face keeps its structure. In a cycle, residues stay on top and block the face, and a solid that their chemical potentials favour is only noted. The precursor was also run by itself, on the steps that all its cycles on this face share, and once more with its metal's carbides, nitrides, oxides and phosphides free to grow and one atomic layer of the film within reach. Any carbon of its own can also become graphite, with no barrier, in a third such run, and in no other. In those three its own O, and its N except on a nitride, are crowded as its other fragments are. No other solid has a surface of its own, so the model can miss the growth of an oxide that ends a real window. The cycles ended sooner only where they repeated exactly, or were very slow to integrate. Any others are marked as still changing if their deposit varied by over 5% plus 0.005 atoms a nm² in the last 30, unless they swing. A swing's mean can depend on the time steps. The metal and each calculated compound of the film's two elements can grow, with no barrier to nucleation or to mixing, though a bare metal atom reaches a compound only through its pure solid, and one atomic layer of the earlier film can react in each cycle, or in the whole of a reactant's run by itself. Many windows rest on that depth. Si or B that nothing takes up stays adsorbed, so its dose limits itself by assumption. Bare foreign adatoms that are under 1e-20 a site name no solid, unless the face also holds islands of them, or bare carbon chains. A gas whose solids weren't calculated is assumed to have another halide's vapour pressure: RuCl3 takes RuI3's. In rev-vdW-DF2 at 300 °C, 37 pairs of one metal's like chlorides, bromides and iodides, of which at least one was under 100 Pa, differed by a mean 0.8 powers of ten (6% of the free energy of vaporisation), and Mo's and Rh's fluorides by up to 4.", "crowding": "A fragment's binding weakens as in DFT's layers of it, or of one with the same two or more atoms other than H, and steeply beyond the densest, which a small cell can make too sharp for a large ligand. Any other, and NH3, is raised by the layer's spreading pressure times its van der Waals footprint, and if it's volatile by at most its binding. Any attraction in DFT's layers is left out, unless single atoms gather into islands. A gas with a calculated vapour pressure counts as volatile above 1e-4 Pa, a sharp switch that can itself start or stop the growth. Only this cycle's own layers lend their curves, so another cycle on this face may crowd the same fragment differently. A molecule that may lie on top of the layer takes almost no room, so one that evaporates slowly can pile up past a layer. A metal complex's saddle is raised as its reactants are, and any other by the mean of its two sides. There are no hydrogen bonds between unlike species, so NH3 and H2O are hindered too much. In 5678 of our rev-vdW-DF2 calculations of a fragment or a saddle in a layer of another, made after this rule was chosen, the mean rise was 0.52 eV, and 0.80 eV by this rule, whose mean error was 0.50 eV (77% of the rises' mean size). 40% of those layers were of O, CO, Cl or F, and 75% on pure metals. A full layer can jam, since a step's products need their whole size in it, which can give a false lack of growth. Growth can be very sensitive to those sizes: making one residue 7% smaller cut one cycle's a hundredfold, and giving fragments that differ only in H their own sizes, in place of one, moved some onsets by over 200 K, in several functionals alike. The model also assumes that H crowds only H, that bare metal atoms crowd only each other, that a co-reactant's own O, N, halogen, Si, B, Al or Zn species crowd only each other (but for O beside a halide or oxide precursor), and that all the rest crowd each other. In DFT's layers those groups do crowd each other. The assumption stands in for a real layer's defects and for reactions on top of it, so the groups' amounts can add up to more than a real face holds. One further run has a single group. Where a layer was calculated in two cells, and its lone fragment binds more strongly in the wider one than in the narrower, that gain is left out, as is any smaller repulsion."}, "checks_against_measurements": ["This model missed our pass mark against published processes (70% of each outcome right, and temperatures within 50 K, better than guessing their median and 75% in order). So did an earlier version, whose cases guided its changes. It ran at its own doses, on flat faces, and is fitted to no case, but wasn't built blind to any. Growth counted, self-limited or not, at any temperature that the paper tried, unless one foreign solid stayed favoured. The figures are rev-vdW-DF2's. Its new cases are too few for a pass. Of 6 processes that grew the metal, it grew it in 3, but all of those are just old cases with one more dose. In 6 that grew an oxide or a nitride, it grew no metal, but nothing else either. For 7 precursors, its temperatures of decomposition were a mean 219 K from the published ones (42% of the absolute temperature; +162 K with its sign), or 120 K (23%; +40 K) if their carbon can become graphite, against 85 K for guessing their median. Many of the published ones are only upper bounds, and one is disputed. On the old cases, which are no test of the changes, it grew the metal in 19 of the 24 that did (RPBE in 4, and rev-vdW-DF2 in 2 if every adsorbate crowds every other), and wrongly in 3 of the 11 that didn't. It was off by 78 K (16%; +58 K) in 18 lowest reported temperatures of growth, against 47 K for guessing, and by 267 K (50%; +255 K) in 8 of decomposition, or 126 K (24%; +37 K) with graphite, against 86 K. Temperatures outside 50 to 650 °C count as those ends, and without graphite 9 of the 15 precursors didn't decompose below 650 °C. Most of the processes that grew the metal burn the ligands of Ru, Rh or Ir, and none confirms the model's growth from a chloride, or of a silicide or an aluminide.", "Against the tabulated enthalpies of 26 whole reactions of 12 precursors (halides, carbonyls and RuO₄), for each molecule of precursor, the mean absolute error was 1.57 eV (47% of the mean size) in rev-vdW-DF2, 1.59 (47%) in r²SCAN+rVV10, 1.94 (57%) in optB88-vdW and 1.76 (52%) in RPBE. Every one was too far uphill in every method, so the methods' spread doesn't show this error. VASP repeated three of them in all but RPBE, and was a further 0.05 to 0.36 eV uphill (2% to 13% of the error). In rev-vdW-DF2, 93 differences between them of over 0.3 eV (5.1 on average) were 15% off, and 95% had the right sign. So rev-vdW-DF2 missed our pass mark (0.5 eV and 15%). For 3 that burn two precursors' ligands, the mean absolute error was 5.53 eV (8.9% of the mean size) in rev-vdW-DF2, 4.46 (7.1%) in r²SCAN+rVV10, 5.67 (9.1%) in optB88-vdW and 4.88 (7.8%) in RPBE. So rev-vdW-DF2 missed our pass mark (the same).", "Against 15 barriers of small molecules on Ru, Rh, Ir and NiAl, derived from measurements (three are those of functionals that match molecular beams, one of them RPBE), the mean absolute error was 0.41 eV (46% of the mean size) in rev-vdW-DF2, 0.50 (55%) in r²SCAN+rVV10, 0.35 (39%) in optB88-vdW and 0.16 (18%) in RPBE. On average rev-vdW-DF2 put the 7 from the gas 0.56 eV (77%) too low, the 5 splittings on the surface 0.29 eV (31%) too low and the 3 recombinations 0.28 eV (22%) too high. In rev-vdW-DF2, 29 differences between them of over 0.2 eV (0.87 on average) were 58% off, and 86% had the right sign. So rev-vdW-DF2 missed our pass mark (0.2 eV and 25%, with differences under 50% off and 85% right in sign). RPBE met it. Trends between faces are barely tested. No measured case had a halogen, a precursor or a large ligand, or was on Mo or a silicide.", "Against 9 binding energies of H, O and small molecules on Ru, Rh and Ir, derived from measurements, the mean absolute error was 0.33 eV (29% of the mean size) in rev-vdW-DF2, 0.49 (43%) in r²SCAN+rVV10, 0.33 (29%) in optB88-vdW and 0.29 (25%) in RPBE. In rev-vdW-DF2, all of them were too strong. RPBE's error is mostly that of NH₃ and two alkanes, which it binds too weakly or not at all. In rev-vdW-DF2, 7 differences between them of over 0.2 eV (0.61 on average) were 25% off, and 100% had the right sign. So rev-vdW-DF2 missed our pass mark (0.2 eV and 25%, with differences under 50% off and 85% right in sign). Trends between faces are barely tested. No measured case had a halogen, a precursor or a large ligand, or was on Mo or a compound."], "this_network": {"fragments": 78, "steps": {"with a saddle": 98, "with an estimated top": 3, "dropped, since a fragment of theirs falls apart by itself": 1}, "layers": 13}, "how_steps_are_given": "Each functional's list is the reaction energy and the barrier (electronic, in eV), and log10 of the rate constant per second at 200, 300 and 400 °C. All are for the bare face, and count from reactants that lie apart, so crowding changes them. A rate is the constant times each reactant's coverage, and a landing's is for one site at its dose's pressure. The bonds and the prefactor are rev-vdW-DF2's, and the prefactor goes with the electronic barrier at 300 °C. The lists of fastest steps rank only scissions, chosen transfers and desorption, and not additions or most other reverse steps, which may be faster.", "cycle": {"simulation": "rev-vdW-DF2's at 400 °C", "outcome": "no growth of RuSi, with solid SiC favoured", "route": "A closed route for one unit of film, which doesn't run at any useful rate. It's pieced together from the commonest steps in any of that simulation's cycles, with a preference for taking up a co-reactant and for ordinary by-products.", "net": {"reaction": "Ru(EtCp)2(g) + 3/2 SiH3Cl(g) → RuSi(s) + 2 cyclo[C(CHCH3)CHCHCHCH](g) + 1/2 SiHCl3(g) + 3 H2(g)", "electronic energy, and free energy at 200, 300 and 400 °C with each gas at 1 bar, in eV": {"rev-vdW-DF2": [0.97, -1.43, -1.86, -2.29], "r²SCAN+rVV10": [1.25, -1.15, -1.58, -2.0], "optB88-vdW": [1.1, -1.3, -1.73, -2.15], "RPBE": [0.81, -1.59, -2.01, -2.44]}, "agreement": "The functionals agree on the sign at 300 °C, where they differ by up to 0.43 eV, or 24% of its mean size.", "by_other_methods": {"about": "Enthalpy at 298 K, partly from measurement. The gases and the solid's free atoms are in each method, in Gaussians, with rev-vdW-DF2's vibrations. The atoms condense by their elements' measured enthalpies of sublimation (CRC Handbook, 2000), and a compound forms from its elements in rev-vdW-DF2. It has no spin–orbit coupling, whose lowering of a heavy atom would put deposition further downhill. No rate or simulation uses it. Against the tabulated enthalpies of 12 reductions of gaseous halides and oxides by H₂, the mean absolute error was 0.46 eV (20% of the mean size) in ωB97M-V, 0.55 (23%) in ωB97M(2) and 0.35 (15%) in CCSD(T). So ωB97M-V missed our pass mark (0.5 eV and 15%). On the 26 reactions by which the slabs' methods were checked, the mean absolute error was 0.72 eV (21% of the mean size) in ωB97M-V, 0.85 (25%) in ωB97M(2) and 0.32 (9.4%) in CCSD(T). On the 3 that burn ligands, the mean absolute error was 1.68 eV (2.7% of the mean size) in ωB97M-V, 1.68 (2.7%) in ωB97M(2) and 0.32 (2.1%) in CCSD(T) (on the 1 that gave a value). No scored case had Rh or Ir.", "enthalpy_at_25_°C_eV": {"CCSD(T)": 1.22, "ωB97M-V": 1.1, "ωB97M(2)": 1.79}}}, "doses": [{"dose": "Ru(EtCp)2", "sum": "Ru(EtCp)2(g) + Si* → RuSi(s) + 2 cyclo[C(CHCH3)CHCHCHCH](g) + H2(g)", "steps": [{"step": "Ru(EtCp)2(g) → Ru(EtCp)2*", "rev-vdW-DF2": [-0.9, 0.0, 3.7, 3.6, 3.6], "r²SCAN+rVV10": [-1.07, 0.0, 3.7, 3.6, 3.6], "optB88-vdW": [-1.03, 0.0, 3.7, 3.6, 3.6], "RPBE": [0.54, 0.54, -7.1, -5.9, -5.0]}, {"step": "Ru(EtCp)2* → Ru(cyclo[C(CHCH3)CHCHCHCH])(EtCp)* + H*", "rev-vdW-DF2": [0.26, 0.84, 4.8, 6.1, 7.0], "r²SCAN+rVV10": [0.27, 0.87, 4.5, 5.8, 6.8], "optB88-vdW": [0.39, 0.94, 3.6, 5.2, 6.2], "RPBE": [1.62, 1.62, -2.6, 0.1, 2.0], "bonds_at_the_saddle": "C–H 1.72 Å", "log10_prefactor": 13.4}, {"step": "Ru(cyclo[C(CHCH3)CHCHCHCH])(EtCp)* → Ru(EtCp)* + cyclo[C(CHCH3)CHCHCHCH]*", "rev-vdW-DF2": [-0.86, 0.19, 10.8, 11.2, 11.5], "r²SCAN+rVV10": [-0.87, 0.25, 10.2, 10.8, 11.1], "optB88-vdW": [-0.84, 0.15, 11.3, 11.7, 11.9], "RPBE": [-1.28, 0.05, 12.3, 12.5, 12.6], "bonds_at_the_saddle": "Ru–C 2.90 Å", "log10_prefactor": 13.0}, {"step": "Ru(EtCp)* → Ru(cyclo[C(CHCH3)CHCHCHCH])* + H*", "rev-vdW-DF2": [0.49, 1.09, 2.7, 4.5, 5.7], "r²SCAN+rVV10": [0.53, 1.19, 1.7, 3.6, 5.0], "optB88-vdW": [0.59, 1.11, 2.5, 4.3, 5.6], "RPBE": [0.88, 1.28, 0.7, 2.8, 4.3], "bonds_at_the_saddle": "C–H 1.94 Å", "log10_prefactor": 14.1}, {"step": "Ru(cyclo[C(CHCH3)CHCHCHCH])* → Ru* + cyclo[C(CHCH3)CHCHCHCH]*", "rev-vdW-DF2": [1.42, 2.03, -7.8, -4.1, -1.5], "r²SCAN+rVV10": [1.38, 2.04, -8.0, -4.2, -1.6], "optB88-vdW": [1.38, 1.94, -6.9, -3.4, -0.9], "RPBE": [1.5, 2.21, -9.8, -5.7, -2.9], "bonds_at_the_saddle": "Ru–C 2.86 Å", "log10_prefactor": 13.7}, {"step": "cyclo[C(CHCH3)CHCHCHCH]* → cyclo[C(CHCH3)CHCHCHCH](g)", "times": "2", "rev-vdW-DF2": [1.72, 1.72, 0.8, 3.8, 5.9], "r²SCAN+rVV10": [1.85, 1.85, -0.6, 2.7, 5.0], "optB88-vdW": [1.61, 1.61, 2.0, 4.8, 6.7], "RPBE": [0.13, 0.13, 13.0, 13.1, 13.1], "log10_prefactor": 18.9}, {"step": "2 H* → H2*", "rev-vdW-DF2": [0.1, 0.2, 10.9, 11.2, 11.5], "r²SCAN+rVV10": [0.07, 0.17, 11.2, 11.5, 11.7], "optB88-vdW": [0.12, 0.24, 10.4, 10.8, 11.2], "RPBE": [0.05, 0.16, 11.3, 11.6, 11.8], "bonds_at_the_saddle": "H–H 1.32 Å", "log10_prefactor": 12.9}, {"step": "H2* → H2(g)", "rev-vdW-DF2": [0.35, 0.35, 11.5, 12.1, 12.4], "r²SCAN+rVV10": [10.1, 10.9, 11.4], "optB88-vdW": [0.26, 0.26, 12.5, 12.8, 13.1], "RPBE": [0.13, 0.13, 13.0, 13.1, 13.1], "log10_prefactor": 15.1}, {"step": "Ru* → Ru(s)", "reaction_energy_eV": {"rev-vdW-DF2": -1.86, "r²SCAN+rVV10": -1.65, "optB88-vdW": -1.77, "RPBE": -1.63}}, {"step": "Ru(s) + Si* → RuSi(s)", "reaction_energy_eV": {"rev-vdW-DF2": -1.31, "r²SCAN+rVV10": -1.58, "optB88-vdW": -1.2, "RPBE": -1.47}}]}, {"dose": "SiH3Cl", "sum": "3/2 SiH3Cl(g) → 1/2 SiHCl3(g) + 2 H2(g) + Si*", "steps": [{"step": "SiH3Cl(g) → SiH3Cl*", "times": "3/2", "rev-vdW-DF2": [-1.68, 0.0, 5.0, 5.0, 4.9], "r²SCAN+rVV10": [-1.9, 0.0, 5.0, 5.0, 4.9], "optB88-vdW": [-1.5, 0.0, 5.0, 5.0, 4.9], "RPBE": [-0.93, 0.0, 5.0, 5.0, 4.9]}, {"step": "SiH3Cl* → SiH2Cl* + H*, with no saddle by assumption", "times": "3/2", "note": "Many starts of SiH3Cl* fell apart as they relaxed on the learned potential PET-MAD, so the simulation lets it split and rejoin with no saddle, beside any path that has one. DFT didn't test that.", "reaction_energy_eV": {"rev-vdW-DF2": -0.01, "r²SCAN+rVV10": 0.03, "optB88-vdW": -0.04, "RPBE": 0.01}}, {"step": "SiH2Cl* → SiHCl* + H*", "times": "3/2", "rev-vdW-DF2": [0.22, 0.52, 8.7, 9.6, 10.2], "r²SCAN+rVV10": [0.29, 0.63, 7.5, 8.6, 9.4], "optB88-vdW": [0.22, 0.55, 8.4, 9.3, 10.0], "RPBE": [0.25, 0.58, 8.0, 9.1, 9.8], "bonds_at_the_saddle": "Si–H 3.51 Å", "log10_prefactor": 14.2}, {"step": "SiHCl* → SiCl* + H*", "times": "3/2", "rev-vdW-DF2": [0.0, 10.5, 11.0, 11.3], "r²SCAN+rVV10": [-0.04, 10.4, 10.9, 11.3], "optB88-vdW": [0.09, 0.44, 9.3, 10.0, 10.5], "RPBE": [0.02, 0.37, 10.0, 10.6, 11.0], "bonds_at_the_saddle": "Si–H 3.38 Å", "log10_prefactor": 13.9}, {"step": "SiCl* → Cl* + Si*", "rev-vdW-DF2": [0.71, 0.82, 3.9, 5.4, 6.5], "r²SCAN+rVV10": [0.86, 0.99, 2.1, 4.0, 5.2], "optB88-vdW": [0.72, 0.79, 4.2, 5.7, 6.7], "RPBE": [1.0, 1.05, 1.4, 3.4, 4.7], "bonds_at_the_saddle": "Si–Cl 2.49 Å", "log10_prefactor": 12.6}, {"step": "SiCl* + Cl* → SiCl2*", "times": "1/2", "rev-vdW-DF2": [-0.42, 0.13, 10.8, 11.0, 11.2], "r²SCAN+rVV10": [-0.42, 0.17, 10.4, 10.7, 10.9], "optB88-vdW": [-0.49, 0.09, 11.2, 11.4, 11.5], "RPBE": [-0.52, 0.13, 10.8, 11.0, 11.2], "bonds_at_the_saddle": "Si–Cl 2.58 Å", "log10_prefactor": 12.2}, {"step": "SiCl2* + Cl* → SiCl3*", "times": "1/2", "rev-vdW-DF2": [-0.38, 0.42, 7.9, 8.7, 9.3], "r²SCAN+rVV10": [-0.47, 0.43, 7.9, 8.7, 9.2], "optB88-vdW": [-0.44, 0.36, 8.6, 9.3, 9.7], "RPBE": [-0.43, 0.38, 8.4, 9.1, 9.6], "bonds_at_the_saddle": "Si–Cl 4.38 Å", "log10_prefactor": 12.4}, {"step": "SiCl3* + H* → SiHCl3*, with no saddle by assumption", "times": "1/2", "note": "Many starts of SiHCl3* fell apart as they relaxed on the learned potential PET-MAD, so the simulation lets it split and rejoin with no saddle, beside any path that has one. DFT didn't test that.", "reaction_energy_eV": {"rev-vdW-DF2": 1.3, "r²SCAN+rVV10": 1.28, "optB88-vdW": 1.22, "RPBE": 1.13}}, {"step": "SiHCl3* → SiHCl3(g)", "times": "1/2", "rev-vdW-DF2": [0.39, 0.39, 12.4, 13.0, 13.1], "r²SCAN+rVV10": [0.52, 0.52, 11.0, 11.8, 12.3], "optB88-vdW": [0.43, 0.43, 12.1, 12.7, 13.0], "RPBE": [-0.53, 0.0, 13.0, 13.1, 13.1], "log10_prefactor": 16.4}, {"step": "2 H* → H2*", "times": "2", "values": "as above"}, {"step": "H2* → H2(g)", "times": "2", "values": "as above"}]}]}, "competing_reactions": {"fastest_steps_of_each_reactant_and_ligand": {"Ru(EtCp)2*": [{"step": "Ru(EtCp)2* → Ru(EtCp)2(g)", "rev-vdW-DF2": [0.9, 0.9, 8.4, 10.0, 11.0], "r²SCAN+rVV10": [1.07, 1.07, 6.7, 8.5, 9.8], "optB88-vdW": [1.03, 1.03, 7.1, 8.9, 10.1], "RPBE": [-0.54, 0.0, 13.0, 13.1, 13.1], "log10_prefactor": 17.9}, {"step": "Ru(EtCp)2* + H* → Ru(EtCp)* + EtCpH*", "note": "Its top isn't a converged saddle, but is held where a learned potential's was.", "rev-vdW-DF2": [-1.05, 7.2, 8.0, 8.7], "r²SCAN+rVV10": [-1.1, 0.58, 6.1, 7.2, 7.9], "optB88-vdW": [-0.94, 0.41, 7.9, 8.6, 9.2], "RPBE": [-0.2, 0.36, 8.5, 9.1, 9.6], "log10_prefactor": 12.2}, {"step": "Ru(EtCp)2* → Ru(cyclo[C(CHCH3)CHCHCHCH])(EtCp)* + H*", "values": "as above"}], "SiH3Cl*": [{"step": "SiH3Cl* → SiH2Cl* + H*, with no saddle by assumption", "values": "as above"}, {"step": "SiH3Cl* → SiH2Cl* + H*", "rev-vdW-DF2": [-0.01, 10.4, 10.9, 11.3], "r²SCAN+rVV10": [0.03, 0.42, 9.4, 10.1, 10.7], "optB88-vdW": [-0.04, 10.4, 10.9, 11.3], "RPBE": [0.01, 0.38, 9.9, 10.5, 11.0], "bonds_at_the_saddle": "Si–H 3.26 Å", "log10_prefactor": 13.9}, {"step": "SiH3Cl* → SiH3* + Cl*", "rev-vdW-DF2": [0.34, 0.8, 4.7, 6.1, 7.1], "r²SCAN+rVV10": [0.43, 0.87, 3.9, 5.5, 6.6], "optB88-vdW": [0.29, 0.83, 4.3, 5.8, 6.9], "RPBE": [1.01, 2.4, 4.2, 5.5], "bonds_at_the_saddle": "Si–Cl 2.86 Å", "log10_prefactor": 13.1}, {"step": "SiH3Cl* → SiH3Cl(g)", "rev-vdW-DF2": [1.68, 1.68, -1.1, 1.9, 4.0], "r²SCAN+rVV10": [1.9, 1.9, -3.4, 0.0, 2.4], "optB88-vdW": [1.5, 1.5, 0.9, 3.6, 5.4], "RPBE": [0.93, 0.93, 6.9, 8.5, 9.7], "log10_prefactor": 16.7}], "(EtCp)*": [{"step": "(EtCp)* → cyclo[C(CHCH3)CHCHCHCH]* + H*", "rev-vdW-DF2": [0.29, 0.56, 8.8, 9.7, 10.3], "r²SCAN+rVV10": [0.32, 0.62, 8.3, 9.2, 9.9], "optB88-vdW": [0.29, 0.56, 8.9, 9.7, 10.3], "RPBE": [0.25, 0.57, 8.8, 9.6, 10.2], "bonds_at_the_saddle": "C–H 1.67 Å", "log10_prefactor": 14.6}]}, "the_precursor_alone": {"about": "One dose and purge of the precursor on the clean face at 400 °C, in rev-vdW-DF2's simulation.", "gases_given_off_less_taken_up_per_nm2": {"H2(g)": 2.1, "Ru(EtCp)2(g)": -0.72, "cyclo[C(CHCH3)CHCHCHCH](g)": 0.065}, "left_on_each_nm2": {"Ru(cyclo[C(CHCH3)CHCHCHCH])*": 0.6, "cyclo[C(CCH2)CCHCHCH]*": 0.59, "C*": 0.14, "C2*": 0.12, "CCHCHCHC*": 0.1, "cyclo[CCCHCHCH]*": 0.076}, "one_of_its_routes": "Ru(EtCp)2(g) → Ru(cyclo[C(CHCH3)CHCHCHCH])* + cyclo[C(CCH2)CCHCHCH]* + 5/2 H2(g)", "steps": [{"step": "Ru(EtCp)2(g) → Ru(EtCp)2*", "values": "as above"}, {"step": "Ru(EtCp)2* → Ru(cyclo[C(CHCH3)CHCHCHCH])(EtCp)* + H*", "values": "as above"}, {"step": "Ru(cyclo[C(CHCH3)CHCHCHCH])(EtCp)* → Ru(EtCp)* + cyclo[C(CHCH3)CHCHCHCH]*", "values": "as above"}, {"step": "Ru(EtCp)* → Ru(cyclo[C(CHCH3)CHCHCHCH])* + H*", "values": "as above"}, {"step": "cyclo[C(CHCH3)CHCHCHCH]* → cyclo[C(CHCH2)CHCHCHCH]* + H*", "rev-vdW-DF2": [0.15, 0.83, 5.1, 6.4, 7.4], "r²SCAN+rVV10": [0.16, 0.86, 4.8, 6.2, 7.1], "optB88-vdW": [0.2, 0.91, 4.2, 5.7, 6.7], "RPBE": [0.44, 1.08, 2.4, 4.2, 5.5], "bonds_at_the_saddle": "C–H 1.68 Å", "log10_prefactor": 13.7}, {"step": "cyclo[C(CHCH2)CHCHCHCH]* → cyclo[C(CCH2)CHCHCHCH]* + H*", "rev-vdW-DF2": [0.42, 1.26, 1.3, 3.4, 4.9], "r²SCAN+rVV10": [0.32, 1.33, 0.6, 2.8, 4.4], "optB88-vdW": [0.56, 1.44, -0.6, 1.8, 3.5], "RPBE": [0.7, 1.46, -0.8, 1.6, 3.4], "bonds_at_the_saddle": "C–H 1.74 Å", "log10_prefactor": 14.5}, {"step": "cyclo[C(CCH2)CHCHCHCH]* → cyclo[C(CCH2)CCHCHCH]* + H*", "rev-vdW-DF2": [-0.07, 0.93, 5.1, 6.7, 7.8], "r²SCAN+rVV10": [-0.1, 1.05, 3.9, 5.7, 6.9], "optB88-vdW": [-0.15, 0.91, 5.4, 6.9, 8.0], "RPBE": [-0.15, 0.79, 6.6, 7.9, 8.8], "bonds_at_the_saddle": "C–H 1.67 Å", "log10_prefactor": 14.9}, {"step": "2 H* → H2*", "times": "5/2", "values": "as above"}, {"step": "H2* → H2(g)", "times": "5/2", "values": "as above"}]}, "by_thermodynamics": {"about": "Each reactant's most favourable overall reaction by itself or with the film, whatever its rate, among the calculated solids and this network's gases, by rev-vdW-DF2's free energy at 300 °C.", "Ru(EtCp)2": {"reaction": "Ru(EtCp)2(g) → Ru(s) + 19/2 C(s) + 9/2 CH4(g)", "electronic energy, and free energy at 200, 300 and 400 °C with each gas at 1 bar, in eV": {"rev-vdW-DF2": [-4.77, -7.06, -7.48, -7.89], "r²SCAN+rVV10": [-4.83, -7.13, -7.55, -7.95], "optB88-vdW": [-4.96, -7.26, -7.68, -8.08], "RPBE": [-3.83, -6.12, -6.54, -6.95]}, "agreement": "The functionals agree on the sign at 300 °C, where they differ by up to 1.14 eV, or 16% of its mean size."}, "SiH3Cl": {"reaction": "3/2 RuSi(s) + SiH3Cl(g) → 3/4 Ru2Si3(s) + 1/4 SiCl4(g) + 3/2 H2(g)", "electronic energy, and free energy at 200, 300 and 400 °C with each gas at 1 bar, in eV": {"rev-vdW-DF2": [-0.65, -0.96, -1.01, -1.07], "r²SCAN+rVV10": [-0.55, -0.85, -0.91, -0.97], "optB88-vdW": [-0.64, -0.95, -1.0, -1.06], "RPBE": [-0.43, -0.73, -0.79, -0.85]}, "agreement": "The functionals agree on the sign at 300 °C, where they differ by up to 0.22 eV, or 24% of its mean size."}}, "decomposition_in_the_gas": {"method": "Single points in Gaussian bases in our DFT code, on PBE0-D3(BJ) structures, for the single steps that a search with the learned potential OrbMol-v2 found likeliest. Saddles have transition-state theory's rates, and bonds that break without one a ceiling, from rejoining at every collision. The rates are for 10 Pa of the vapour in 100 Pa of N2, and are forward ones alone, so less is lost where the products rejoin. Surfaces, chains and routes of several steps aren't counted, and can be far faster. Against 5 measured rates of silanes' and aluminium alkyls' eliminations at high pressure, the rates were off by a mean factor of 18.1 in ωB97M-V, 19.8 in PBE0-D3(BJ) and 86.0 in r²SCAN-D4. As free-energy barriers, in ωB97M-V, 8 differences between them of over 0.2 eV (0.68 on average) were 29% off, and 100% had the right sign. So ωB97M-V missed our pass mark (tenfold, with differences under 50% off and 85% right in sign). No transition metal's rate was checked, nor the slowing at low pressure. These rates aren't in the simulation.", "Ru(EtCp)2": {"fastest_at_400_°C": "Ru(EtCp)2 → Ru(cyclo[C(CH2)CHCHCHCH])(EtCp) + CH3", "log10 of a ceiling on the calculated channels' forward rate per second at 200, 300 and 400 °C": {"ωB97M-V": [-18.3, -11.7, -7.0], "PBE0-D3(BJ)": [-16.8, -10.4, -5.9], "r²SCAN-D4": [-13.3, -7.5, -3.5], "ωB97M(2)": [-18.6, -11.9, -7.2], "CCSD(T)": [-17.8, -11.2, -6.6]}}, "SiH3Cl": {"fastest_at_400_°C": "SiH3Cl → SiHCl + H2", "log10 of the calculated channels' forward rate per second at 200, 300 and 400 °C": {"ωB97M-V": [-16.1, -11.2, -7.7], "PBE0-D3(BJ)": [-14.9, -10.2, -6.9], "r²SCAN-D4": [-14.4, -9.8, -6.6], "ωB97M(2)": [-17.2, -12.1, -8.5], "CCSD(T)": [-16.5, -11.5, -8.0]}}}}, "simulated_growth": {"about": "Simulated every 25 °C. Growth is the metal's atoms a nm² in the last cycle, and counts from 0.15. It's unlimited, as in chemical vapour deposition, if it's over 30 or if a dose of the precursor by itself still deposits over a quarter as much after 200 to 1,900 s of it, on the shared steps, which lack any traps or routes that this cycle's add. That deposit may then still be changing, by tenfold or more. What one reactant deposits otherwise is named at about that share, and etching is a net loss of the metal. Such rates assume an endless supply of gas. Self-limited growth needn't be saturated, since the cycle may clear the residues that stop a reactant by itself. A window is where growth is self-limited, the metal's share of the deposit is within 9 at.% of the film's, the precursor doesn't go on depositing with its residues, and no foreign solid is named. One is named only if it's favoured at the end of every dose (in unlimited growth, of the precursor's), among the elements and the incomplete set of compounds, nearly all binary, that were calculated. The face also has to hold over one atom a nm² of each of its foreign elements, even if only in whole ligands, so a solid may be favoured within a window too. Of several, the one that gains most for each of its atoms is named, though another may be more stable. All four functionals put every checked deposition from a halide, a carbonyl or RuO4 too far uphill, by about half of its enthalpy's mean size, so a lack of growth, or etching, may be false even where they agree.", "doubt": "Any metal from the precursor by itself grows at this compound face's rates, though it would soon cover the face, so such growth may be false. The precursor's carbon has no sink in the model's main runs, so any that stays shuts the face, and limits the growth by assumption. A lack of deposition by the precursor alone, or a window's upper end, is therefore no sign that it's stable. In the other limit, if its carbon can also become graphite with no barrier, which may be too easy, the precursor alone first goes on depositing at 400 °C in rev-vdW-DF2. Only bare C atoms and chains become graphite, so any other fragments can jam the face, and delay that by over 100 K. Near or below the simulated amounts of SiCl*, DFT's layers rebuild the face or react, so their saturation is unsure, and a real face may go on reacting.", "rev-vdW-DF2": {"outcomes": {"50 °C": "no growth of RuSi", "75 to 250 °C": "no growth of RuSi, with solid C favoured", "275 to 650 °C": "no growth of RuSi, with solid SiC favoured"}, "°C": [100, 150, 200, 250, 300, 350, 400], "Ru in a cycle": [0, 0, 0, 0, 0, 0, 0], "Si in a cycle": [0, 0, 0, 0, 0, 0, 0], "Ru from the precursor alone, with no sink for its carbon": [0, 0, 0, 0, 0, 0.011, 0.0063], "Ru from the precursor alone, if its residues can form solids, and its carbon graphite, with no barrier": [0, 0, 0, 0, 0, 0.014, 0.2], "still_changing_in_the_last_cycle": "350 °C", "C left in broken ligands by its first dose": [9.8, 12, 12, 12, 11, 11, 9.6], "at_400_°C_where_the_cycles_give_no_growth": {"left_on_each_nm2": {"Si*": 15, "C2*": 2.0, "cyclo[CCCHCHCH]*": 0.6, "cyclo[C(CCH2)CCHCHCH]*": 0.58}, "most_limiting_step": "Ru(EtCp)2* → Ru(cyclo[C(CHCH3)CHCHCHCH])(EtCp)* + H*, in the dose and purge of Ru(EtCp)2. Its barrier on the bare face is 0.84 eV. Made ten times faster both ways, it raises the growth a few cycles later from 0.00017 to 0.0015, the most of 23 tried that pile up no residue. Over the last 20 of 200 more cycles the mean growth is 0.0038 with that haste, and 5.4e-05 without."}}, "r²SCAN+rVV10": {"outcomes": {"50 °C": "no growth of RuSi", "75 °C": "no growth of RuSi, with solid SiC favoured", "100 to 350 °C": "no growth of RuSi, with solid C favoured", "375 to 650 °C": "no growth of RuSi, with solid SiC favoured"}, "°C": [100, 150, 200, 250, 300, 350, 400], "Ru in a cycle": [0, 0, 0, 0, 0, 0, 0], "Si in a cycle": [0, 0, 0, 0, 0, 0.0054, 0], "Ru from the precursor alone, with no sink for its carbon": [0, 0, 0, 0, 0, 0.0098, 0.013], "Ru from the precursor alone, if its residues can form solids, and its carbon graphite, with no barrier": [0, 0, 0, 0, 0, 0.011, 0.065], "still_changing_in_the_last_cycle": "500 °C", "C left in broken ligands by its first dose": [8.5, 9.8, 15, 15, 15, 14, 14], "at_400_°C_where_the_cycles_give_no_growth": {"left_on_each_nm2": {"Si*": 13, "cyclo[C(CCH2)CCHCHCH]*": 1.7, "SiCl*": 1.0, "cyclo[CCCHCHCH]*": 0.3}, "most_limiting_step": "Ru(EtCp)2* → Ru(cyclo[C(CHCH3)CHCHCHCH])(EtCp)* + H*, in the dose and purge of Ru(EtCp)2. Its barrier on the bare face is 0.87 eV. Made ten times faster both ways, it raises the growth a few cycles later from 0.0019 to 0.0077, the most of 18 tried that pile up no residue. Over the last 20 of 200 more cycles the mean growth is 0.0058 with that haste, and 0.0014 without."}}, "optB88-vdW": {"outcomes": {"50 °C": "no growth of RuSi", "75 to 225 °C": "no growth of RuSi, with solid C favoured", "250 to 475 °C": "no growth of RuSi, with solid SiC favoured", "500 to 650 °C": "self-limited growth, off the film's composition, with solid C favoured"}, "°C": [100, 150, 200, 250, 300, 350, 400], "Ru in a cycle": [0, 0, 0, 0, 0.0086, 0, 0.0056], "Si in a cycle": [0, 0, 0, 0, 0.013, 0.0074, 0.0084], "Ru from the precursor alone, with no sink for its carbon": [0, 0, 0, 0, 0, 0.023, 0.017], "Ru from the precursor alone, if its residues can form solids, and its carbon graphite, with no barrier": [0, 0, 0, 0, 0, 0.042, 0.62], "still_changing_in_the_last_cycle": "325 to 350 and 425 to 450 °C", "C left in broken ligands by its first dose": [8.5, 10, 11, 12, 11, 10, 6.9], "at_400_°C_where_the_cycles_give_no_growth": {"left_on_each_nm2": {"Si*": 15, "C2*": 1.3, "cyclo[C(CCH2)CCHCHCH]*": 0.98, "cyclo[CCCHCHCH]*": 0.49}, "most_limiting_step": "Ru(EtCp)2* → Ru(cyclo[C(CHCH3)CHCHCHCH])(EtCp)* + H*, in the dose and purge of Ru(EtCp)2. Its barrier on the bare face is 0.94 eV. Made ten times faster both ways, it raises the growth a few cycles later from 0.0053 to 0.033, the most of 20 tried that pile up no residue. Over the last 20 of 200 more cycles the mean growth is 0.038 with that haste, and 0.0019 without."}}, "RPBE": {"outcomes": {"50 to 650 °C": "no growth of RuSi"}, "°C": [100, 150, 200, 250, 300, 350, 400], "Ru in a cycle": [0, 0, 0, 0, 0, 0, 0], "Si in a cycle": [0, 0, 0, 0, 0, 0, 0], "Ru from the precursor alone, with no sink for its carbon": [0, 0, 0, 0, 0, 0, 0], "Ru from the precursor alone, if its residues can form solids, and its carbon graphite, with no barrier": [0, 0, 0, 0, 0, 0, 0], "C left in broken ligands by its first dose": [0, 0, 0, 0, 0, 0, 0], "at_400_°C_where_the_cycles_give_no_growth": {"left_on_each_nm2": {"Si*": 14}}}, "rev-vdW-DF2, if every adsorbate crowds every other": {"50 to 175 °C": "no growth of RuSi", "200 to 300 °C": "no growth of RuSi, with solid SiC favoured", "325 °C": "no growth of RuSi, with solid C favoured", "350 to 375 °C": "no growth of RuSi, with solid SiC favoured", "400 to 650 °C": "no growth of RuSi"}, "rev-vdW-DF2, if a metal atom can join or leave the film with one halogen, as at a kink": {"50 °C": "no growth of RuSi", "75 to 250 °C": "no growth of RuSi, with solid C favoured", "275 to 650 °C": "no growth of RuSi, with solid SiC favoured"}}, "one_simulated_cycle": {"about": "Cycle 100 of rev-vdW-DF2's simulation at 400 °C, on each nm². Only the largest amounts are given.", "doses": [{"dose": "Ru(EtCp)2", "gases_given_off_less_taken_up": {}, "left_after_its_purge": {"Si*": 15, "C2*": 2.0, "cyclo[CCCHCHCH]*": 0.6, "cyclo[C(CCH2)CCHCHCH]*": 0.58, "CCHCHCHC*": 0.52}, "change_in_solids": {}}, {"dose": "SiH3Cl", "gases_given_off_less_taken_up": {}, "left_after_its_purge": {"Si*": 15, "C2*": 2.0, "cyclo[CCCHCHCH]*": 0.6, "cyclo[C(CCH2)CCHCHCH]*": 0.58, "CCHCHCHC*": 0.52}, "change_in_solids": {}}]}, "simulated_window_up_to_400_°C": {"rev-vdW-DF2": "none", "r²SCAN+rVV10": "none", "optB88-vdW": "none", "RPBE": "none", "agreement": "No functional has one.", "rev-vdW-DF2, if every adsorbate crowds every other": "none", "rev-vdW-DF2, if a metal atom can join or leave the film with one halogen, as at a kink": "none"}}